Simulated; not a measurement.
{"formula": "TiIrSi", "space_group": "P-62m", "property": "Mössbauer parameters", "of": {"nucleus": "193Ir"}, "method": {"name": "r²SCAN", "program": "dft", "known_error": "These runs use's own PAW data, which differ from the ground state's."}, "notes": ["Spin–orbit coupling is left out, which can move the gradients at and beside Ir. In our tests it moved some heavy elements' by next to nothing, and Bi's in Bi₂Se₃ by over half."], "caution": "The crystal's structure or ground state is in some doubt; see the notes after the results.", "values": {"sites": {"Ir": {"isomer_shift_mm_per_s": 0.45, "quadrupole_splitting_mm_per_s": 0.59, "Vzz_1e21_V_per_m2": 3.73, "asymmetry": 0.32, "Vzz_axis": "at right angles to c"}}}, "structure": {"cell": {"a": 6.275, "c": 3.808}, "sites": [["Ti", "3f", 0.4262, 0, 0], ["Ir", "3g", 0.7474, 0, 0.5], ["Si", "1a", 0, 0, 0], ["Si", "2d", "1/3", "2/3", 0.5]], "relaxed_in": "r²SCAN", "starting_structure": "a calculated one from the Alexandria database"}, "ground_state": {"method": "r²SCAN", "program": "dft", "energy_above_hull_meV_per_atom": 28, "magnetic_order": "none"}, "notes_on_the_results": {"notes": ["The parameters are for atoms at rest. Velocities are for the γ ray of 73 keV. The splitting has the sign of eQVzz, for the ground level's tabulated quadrupole moment Q of +751 mb (Stone, IAEA, INDC(NDS)-0833, 2021).", "By Löwdin's projections in the DFT code, Ir's d orbitals hold 8.05 electrons, and dxy + dx²−y² − (dxz + dyz)/2 − dz² is +0.03, with z along the axis of Vzz. These counts move charge from anions to cations, so they compare only between sites with like neighbours, and to about 0.03 electron. A positive imbalance makes Vzz more positive, but uneven p orbitals, which aren't counted, often outweigh it.", "The isomer shift is against Ir metal, from the density at the nucleus by a straight line that is fitted to the measured shifts of 7 sites. So few sites make the known error itself unsure, and five of them are complex ions, which we calculated in salts of our own choice.", "The remaining notes are on the crystal's structure and ground state.", "The crystal lies 28 meV per atom above another structure of this formula, one from the Materials Project in space group Pnma."]}, "run_times": {"this_property": ["r²SCAN single point with electric field gradients (9 atoms, 3,718 k-points): 1.9 min on 4 vCPUs (Intel Xeon).", "r²SCAN single point with electric field gradients on a coarser k-mesh as a check (9 atoms, 1,700 k-points): 72 s on 4 vCPUs (Intel Xeon).", "r²SCAN single point (9 atoms, 832 k-points): 25 s on 4 vCPUs (AMD EPYC).", "Together these used 14 vCPU-minutes."]}}